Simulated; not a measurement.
{"formula": "BaZnBi2", "space_group": "I4/mmm", "property": "relaxed structure and formation energy", "method": {"name": "r²SCAN+rVV10", "program": "dft", "known_error": "On compounds with a large volume per atom in our tests, it missed measured formation enthalpies by 0.06 eV per atom and volumes by 1.7% on average."}, "notes": ["A learned potential took the relaxation's first steps, and DFT finished it. No distortion of lower symmetry was looked for, except any that an order of spins or orbitals brings, so the crystal may be unstable against one.", "The hull is built from a list of measured and predicted phases of these elements, in the same method. Most of those were relaxed by a learned potential and then loosely by DFT, which in a few left the potential's cell as it was.", "Without spin–orbit coupling, which lowers free atoms of Tl, Pb, Bi and Po, the cohesive energy is too high.", "A label such as Bi1 counts that element's sites, in the structure's order.", "The formation energy is relative to bcc Ba, hcp Zn and rhombohedral Bi.", "Our list of phases has no other structure of this formula, so none was compared."], "structure": {"cell": {"a": 4.607, "c": 23.813}, "sites": [["Ba", "4e", 0, 0, 0.1196], ["Zn", "4d", 0, 0.5, 0.25], ["Bi", "4c", 0, 0.5, 0], ["Bi", "4e", 0, 0, 0.3197]], "relaxed_in": "r²SCAN+rVV10", "before_relaxation": {"source": "a calculated one from the Materials Project", "space_group": "I4/mmm", "cell": {"a": 4.682, "c": 24.261}, "sites": [["Ba", "4e", 0, 0, 0.1191], ["Zn", "4d", 0, 0.5, 0.25], ["Bi", "4c", 0, 0.5, 0], ["Bi", "4e", 0, 0, 0.3204]]}}, "values": {"formation_energy_eV_per_atom": -0.623, "energy_above_hull_meV_per_atom": 1, "cohesive_energy_eV_per_atom": 2.87, "band_gap_eV": 0.0, "states_at_fermi_level_per_eV_per_atom": null, "unenhanced_sommerfeld_coefficient_mJ_per_K2_per_mol_of_atoms": null, "density_g_per_cm3": 8.16, "volume_Å3_per_atom": 31.59, "magnetic_order": "none", "formation_energy_with_spin_orbit_eV_per_atom": -0.618, "band_gap_with_spin_orbit_eV": 0.0, "states_at_fermi_level_with_spin_orbit_per_eV_per_atom": null, "dimensions_of_bonding": 3, "is_polar": false, "nearest_neighbours_Å": {"Zn–Bi": 2.84, "Bi–Bi": 3.26, "Ba–Bi": 3.56}, "neighbours": {"Ba": "8 Bi (4 at 3.56 and 4 at 3.66 Å) and 4 Zn at 3.87 Å", "Zn": "4 Bi at 2.84 Å, 4 Zn at 3.26 Å and 4 Ba at 3.87 Å", "Bi1": "4 Bi at 3.26 Å and 4 Ba at 3.66 Å", "Bi2": "4 Zn at 2.84 Å and 4 Ba at 3.56 Å"}, "lowest_mixture_of_other_formulas": [{"formula": "BaBi2", "space_group": "P2_1/m", "share_of_atoms": 0.692, "formation_energy_eV_per_atom": -0.817, "structure_is_by_analogy": true}, {"formula": "BaZn13", "space_group": "Fm-3c", "share_of_atoms": 0.269, "formation_energy_eV_per_atom": -0.219, "structure_is_from": "the Materials Project"}, {"formula": "Bi", "share_of_atoms": 0.038}], "energy_above_that_mixture_meV_per_atom": 1}, "measured": ["The measured Sommerfeld coefficient is 0.48 mJ/K² per mole of formula units, at a low temperature, from the heat capacity, on a single crystal (Ren et al., arXiv:1802.10593, 2018).", "Measured: density 7.98 g/cm³ (SrZnBi2 type, single crystal, X-ray density, X-ray diffraction)."], "notes_on_the_results": {"notes": ["The values with spin–orbit coupling rest on a further run, with no atom moved. All the others leave it out. Its states at the Fermi level have no value with spin–orbit coupling, since the further runs, on their own k-points, don't agree well enough with the ground state.", "The relaxed crystal is itself among the listed phases, one from the Materials Project, and the Materials Project or the COD lists a sample in its space group.", "No moments survive from a start with parallel spins.", "It has no gap, as the valence and conduction bands overlap, by at least 0.23 eV.", "With spin–orbit coupling it has no gap, as the valence and conduction bands overlap by at least 0.10 eV. Without it there is none, as they overlap by at least 0.23 eV. The two overlaps come from different k-points, so a change in them needn't all be the coupling's.", "No value is given for the states at the Fermi level or the Sommerfeld coefficient, since the k-mesh may be too coarse for them."]}, "run_times": {"relaxation_and_ground_state": ["r²SCAN+rVV10 single point, 4 runs (8 atoms): from 8 s (128 k-points, light settings) to 52 s (49 k-points, spin-polarised) on 4 vCPUs, summing to 94 s.", "r²SCAN+rVV10 relaxation (8 atoms, 144 k-points, 6 steps): 63 s on 16 vCPUs (AMD EPYC).", "r²SCAN+rVV10 single point with band energies, 3 runs (8 atoms, 243 k-points): from 9 s (bands at 47 k-points) to 14 s (bands at 87 k-points) on 16 vCPUs, summing to 34 s.", "r²SCAN+rVV10 single point with band energies (8 atoms, 243 k-points, bands at 15 k-points): 29 s on 4 vCPUs (AMD EPYC).", "r²SCAN+rVV10 single point with density of states (8 atoms, 147 k-points, 1,176-point k-mesh for the density of states): 10 s on 16 vCPUs (AMD EPYC).", "r²SCAN+rVV10+SOC single point with density of states (8 atoms, 147 k-points, 1,176-point k-mesh for the density of states): 63 s on 16 vCPUs (AMD EPYC).", "r²SCAN+rVV10+SOC single point with band energies (8 atoms, 147 k-points, bands at 11 k-points): 44 s on 16 vCPUs (Intel Xeon).", "Together these used 65 vCPU-minutes."]}}